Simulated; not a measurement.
{"film": "amorphous TiSi₂O₆", "guest": "Sc", "method": "Plane-wave PAW DFT in our DFT code, at Γ, in fixed periodic cells with one added atom of the guest. Many starts were proposed by a learned potential, and r²SCAN found every structure here, with a cutoff of 330 eV, coarse grids and a held total spin. Energies are single points at those structures, with a free spin and the program's search for lower electronic states, in r²SCAN, r²SCAN+rVV10 and PBEsol at 570 eV, and in HSE06 and DD-PBE0 at 510 eV. (The cutoffs are smooth, and the program's warnings quote their upper ends, 10% higher.) Another method may prefer another site, spin or path than r²SCAN's. DD-PBE0 is PBE0 with 1/ε∞ of exact exchange, here 0.37. A full shell with a wide gap was tested for a magnetic state only in r²SCAN. There is no spin–orbit coupling, and no thermal or zero-point term. A cell's highest filled and lowest empty Kohn–Sham levels are given where they lie at the guest, shifted for its images, which can put them outside the gap.", "cells": "The film is modelled by 5 periodic cells, with no surface, which were chosen from 8 for a low energy and a wide gap. They were quenched from the melt, with springs to keep hot anions from pairing: 3 by the learned potential NEP89, under 1 GPa, at a median of about 10 K/ps and 2 by the learned potential PET-MAD-S 1.6 at a median of about 300 K/ps. The learned potential PET-MAD-S 1.6 then annealed each briefly and kept whichever of 210 or more local disturbances lowered it, and r²SCAN+rVV10 relaxed it to zero stress. This record uses 2 of them.", "check_against_measurements": "We found no measured energy of solution or charge level to check these against. Ten ions' bonds in silica, two silicate glasses and As₂Se₃ were a mean of 3.7% from those in X-ray absorption, and mostly too long, which missed our mark of 3%. The measured ions have compensating charges nearby, which these lack, and six are in a glass of another composition.", "known_errors": "Cells scatter by a median 0.14 eV, and in 10 trials another seed's first search moved the stablest energy by a mean of 0.15 eV (each about 6% of a typical one), and at worst by 0.65 eV. In cells four times as large, 9 energies at charge +1 moved by a mean of 0.02 eV (about 1%), 16 at +2 by 0.10 eV (2%), and 10 at higher charges by 0.25 eV (5%), and at worst by 0.53 eV. About a tenth of charged sites have a potential that is centred away from the guest, and can be further off. VASP's r²SCAN, at the same structures, differed from 21 energies of solution by a mean of 0.04 eV (1.5%). A search twice as hard found a site over 0.1 eV lower for 16 of 81 charges, and ended that much higher for 3. Real films have rarer and deeper sites, and other defects, than a few small cells do, and their density may differ.", "film_alone": {"atoms_in_a_cell": {"O": 72, "Si": 24, "Ti": 12}, "density_g_per_cm3": 2.47, "r²SCAN_permittivity_at_Γ_as_a_median_of_three_cells": {"static": 5.7, "optical": 2.7}, "gap_at_Γ_eV": {"r²SCAN": 3.78, "r²SCAN+rVV10": 3.78, "PBEsol": 3.38, "HSE06": 5.08, "DD-PBE0": 7.1}}, "definitions": "An energy of solution is that of moving one atom from its own crystal (hcp Sc, relaxed in each semilocal method on a dense mesh), or from the vacuum, to the lowest site found in a cell. Any electrons go to or from the middle of that method's gap. A real contact sets another Fermi level, and each eV higher adds the charge × 1 eV, so a negative energy needn't mean that the metal dissolves. A charge is the whole cell's, and needn't be the guest's oxidation state. Its images are corrected by Kumagai and Oba's scheme. Charges from 0 to +3 were tried. A learned potential relaxed over 100 starts in a cell, in its voids and its bonds, and at each charge r²SCAN relaxed the lowest few and some others. In cell 1 r²SCAN also started from low sites found there for V, Ga and Au. In cell 2 r²SCAN also started from low sites found there for Sb, Pt and Au. The guest replaces no atom, so a slow reaction with the film could end lower. A charge has values only if r²SCAN leaves no loose electron, hole or spin in the film in at least half of the cells, though the film's own bonds may take up or give a pair of electrons. A level under 0 or over the gap lies in a band. Two of the film's atoms count as bonded up to 0.33 Å over their covalent radii's sum, unless both are Si, Ge, B or P and they share two or more N, O or C neighbours. A bond is listed as broken or made only if their distance also changes by over 0.5 Å, and a metal's contacts with metals, Si or Ge aren't listed.", "stablest_charge_at_mid-gap": {"r²SCAN": "+3", "r²SCAN+rVV10": "+3", "PBEsol": "+3", "HSE06": "+3", "DD-PBE0": "+3"}, "its_mean_energy_of_solution_eV": {"from_its_crystal": {"r²SCAN": -5.33, "r²SCAN+rVV10": -5.45, "PBEsol": -4.8}, "from_the_free_atom": {"r²SCAN": -9.34, "r²SCAN+rVV10": -9.64, "PBEsol": -9.33, "HSE06": -9.14, "DD-PBE0": -9.57}}, "references'_moments_μB": {"the_free_atom": 1.0, "an_atom_of_its_crystal": {"r²SCAN": 0.7, "r²SCAN+rVV10": 0.7, "PBEsol": 0.0}}, "methods_agree_on": {"the_sign_from_its_crystal": true, "the_sign_from_the_free_atom": true}, "by_charge": {"+3": {"mean_from_its_crystal_eV": {"r²SCAN": -5.33, "r²SCAN+rVV10": -5.45, "PBEsol": -4.8}, "mean_from_the_free_atom_eV": {"r²SCAN": -9.34, "r²SCAN+rVV10": -9.64, "PBEsol": -9.33, "HSE06": -9.14, "DD-PBE0": -9.57}, "r²SCAN_lowest_sites": {"cell 1": {"from_its_crystal_eV": -5.33, "charge_correction_in_that_eV": 2.0, "film's_bonds_changed": {"broken": {"Ti–O": 2}, "made": {"Ti–O": 4}}, "neighbours_Å": "O 1.89, O 2.10, O 2.13, O 2.15, O 2.22", "guest's_Bader_charge_e": 2.13, "cell's_moment_μB": 0, "atoms_within_3.6_Å_of_the_guest_xyz": "O -1.83 -0.44 0.00; O 0.26 -0.93 1.86; O 1.36 1.09 1.21; O 0.80 -0.24 -1.98; O 0.34 -2.14 -0.49; Si 0.42 -1.85 -2.08; Si 1.11 0.16 2.81; Ti 0.13 -2.81 1.32; O -2.04 2.21 -1.19; Si -3.37 -0.46 0.51; O -1.01 -1.99 -2.79"}, "cell 2": {"from_its_crystal_eV": -5.33, "charge_correction_in_that_eV": 1.81, "film's_bonds_changed": {"broken": {"Ti–O": 1}, "made": {"Ti–O": 4}}, "neighbours_Å": "O 1.89, O 2.19, O 2.20, O 2.23, O 2.24, O 2.44", "guest's_Bader_charge_e": 2.13, "cell's_moment_μB": 0, "atoms_within_3.6_Å_of_the_guest_xyz": "O -0.20 1.13 -1.51; O -0.02 -2.05 -0.77; O -1.92 -1.00 0.37; O -0.14 -0.71 2.10; O 0.42 1.68 1.41; O 2.04 -0.65 -1.16; Si -1.70 -1.27 1.98; Si 1.40 -2.13 -1.53; Ti 1.16 0.55 2.86; Ti -1.90 -2.30 -1.15; O 2.61 -0.23 2.20; Si 0.03 3.26 1.07; Ti 0.22 2.80 -2.01"}}}}, "charges_with_no_value": {"0": "In r²SCAN an electron lies in the film, away from the guest, in most or all of the cells.", "+1": "In r²SCAN an electron lies in the film, away from the guest, in most or all of the cells.", "+2": "In r²SCAN an electron lies in the film, away from the guest, in most or all of the cells."}, "doubts": ["Some of these results are doubtful; see the notes after them."], "notes_on_the_results": {"doubts": ["At charge +3 in cell 1, the film ends 0.06 eV lower in r²SCAN once the guest is taken out again, and that gain isn't counted."]}, "run_times": ["the guest's starting places, by geometry alone, 2 runs: 9 s each on 4 vCPUs (AMD EPYC 9755).", "relaxations with a learned potential, and not DFT, 16 runs (109 atoms): 7 to 35 s each on one shared H100.", "relaxations at each charge, in r²SCAN at the searches' cutoff, in our DFT code, 2 runs (109 atoms): 70 to 126 s each on one H100.", "relaxations at each charge, in r²SCAN at the searches' cutoff, in our DFT code, 3 runs (109 atoms): 2 to 268 s each on 4 vCPUs (AMD EPYC 9755).", "single points in r²SCAN, then r²SCAN+rVV10, then PBEsol, with the search for lower states, in our DFT code, 4 runs (108 to 109 atoms): 96 to 211 s each on 8 vCPUs (AMD EPYC, AMD EPYC 9755).", "single points in HSE06, then DD-PBE0, with the search for lower states, in our DFT code, 2 runs (108 atoms): 19 to 23 s each on one H200.", "relaxations of the film with the guest taken out, in r²SCAN at the searches' cutoff, in our DFT code, 2 runs (108 atoms): 118 to 186 s each on 4 vCPUs (AMD EPYC 9755).", "single points in r²SCAN, with the search for lower states, in our DFT code, 2 runs (108 atoms): 111 to 176 s each on 8 vCPUs (AMD EPYC 9755).", "single points in HSE06, then DD-PBE0, with the search for lower states, in our DFT code, 2 runs (109 atoms): 16 to 17 s each on one H100.", "the free atom in r²SCAN, in our DFT code (1 atoms): 70 s on 8 vCPUs (AMD EPYC).", "the free atom in r²SCAN+rVV10, in our DFT code (1 atoms): 98 s on 8 vCPUs (AMD EPYC).", "the free atom in PBEsol, in our DFT code (1 atoms): 54 s on 8 vCPUs (AMD EPYC).", "the free atom in HSE06, in our DFT code (1 atoms): 101 s on 8 vCPUs (AMD EPYC).", "the free atom in DD-PBE0, in our DFT code (1 atoms): 141 s on 8 vCPUs (AMD EPYC 9755).", "the guest's own crystal, relaxed in r²SCAN, in our DFT code (2 atoms): 36 s on 8 vCPUs (AMD EPYC).", "the guest's own crystal, relaxed in r²SCAN+rVV10, in our DFT code (2 atoms): 35 s on 8 vCPUs (AMD EPYC).", "the guest's own crystal, relaxed in PBEsol, in our DFT code (2 atoms): 18 s on 8 vCPUs (AMD EPYC)."]}